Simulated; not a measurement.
{"formula": "BaSr4Au2O8", "space_group": "I4/mmm", "property": "electric field gradients and quadrupole couplings", "method": {"name": "r²SCAN", "program": "dft", "known_error": "These runs use's own PAW data, which differ from the ground state's."}, "notes": ["The gradients are for atoms at rest. Vzz is the tensor's principal value of largest size. A coupling is the size of eQVzz/h, for the isotope's tabulated quadrupole moment Q (Stone, IAEA, INDC(NDS)-0833, 2021).", "Spin–orbit coupling is left out, which can move the gradients at and beside Au. In our tests it moved some heavy elements' by next to nothing, and Bi's in Bi₂Se₃ by over half.", "The remaining notes are on the crystal's structure and ground state.", "In our tests on compounds of Rh, Ir, Pd, Pt or Au with oxygen or a halogen, the gap in r²SCAN was typically 30 to 50% narrower than HSE06's, which may itself be too wide."], "structure": {"cell": {"a": 8.434, "c": 6.584}, "sites": [["Ba", "2a", 0, 0, 0], ["Sr", "8h", 0.2784, 0.2784, 0], ["Au", "4d", 0, 0.5, 0.25], ["O", "16n", 0, 0.2603, 0.2432]], "relaxed_in": "r²SCAN", "starting_structure": "a calculated one, made by putting other elements into a structure from the Materials Project or the Crystallography Open Database and relaxing it with the learned potential PET-OMat"}, "values": {"sites": {"Ba": {"Vzz_1e21_V_per_m2": -4.36, "asymmetry": 0.0, "isotope": "137Ba", "quadrupole_coupling_size_MHz": 24.9, "highest_NQR_line_MHz": 12.4}, "Sr": {"Vzz_1e21_V_per_m2": 6.7, "asymmetry": 0.03, "isotope": "87Sr", "quadrupole_coupling_size_MHz": 49.4, "highest_NQR_line_MHz": 8.23}, "Au": {"Vzz_1e21_V_per_m2": 17.9, "asymmetry": 0.0, "Vzz_axis": "along c", "isotope": "197Au", "quadrupole_coupling_size_MHz": 237, "highest_NQR_line_MHz": 119}, "O": {"Vzz_1e21_V_per_m2": 13.3, "asymmetry": 0.07, "isotope": "17O", "quadrupole_coupling_size_MHz": 8.21, "highest_NQR_line_MHz": 2.46}}}, "ground_state": {"method": "r²SCAN", "program": "dft", "energy_above_hull_meV_per_atom": 0, "magnetic_order": "none"}, "notes_on_the_results": {"notes": ["By Löwdin's projections in the DFT code, Au's d orbitals hold 9.03 electrons, and dxy + dx²−y² − (dxz + dyz)/2 − dz² is −0.61, with z along the axis of Vzz. These counts move charge from anions to cations, so they compare only between sites with like neighbours, and to about 0.03 electron. A positive imbalance makes Vzz more positive, but uneven p orbitals, which aren't counted, often outweigh it.", "The gradient at Au is less sure than the known error says. Those of linear gold(I) were 11 to 38% too small, and those of square-planar gold(III) up to 1.9 mm/s off, most of all where the measured one is near zero."]}, "run_times": {"this_property": ["r²SCAN single point with electric field gradients (15 atoms, 192 k-points): 16 s on 4 vCPUs (Intel Xeon).", "r²SCAN single point (15 atoms, 192 k-points): 12 s on 4 vCPUs (AMD EPYC).", "Together these used 1.9 vCPU-minutes."]}}